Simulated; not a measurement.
{"step": "Co(PF3)* → Co* + PF3*", "face": "CoSi₂(110)", "about": "Part of a network of reactions for the thermal atomic layer deposition of CoSi2 on itself. The slab was cut from the crystal at rev-vdW-DF2's lattice (a = 5.349 Å), and is 7.6 Å thick, with its lowest 60% of atoms held and Co and Si outermost. In rev-vdW-DF2 its surface energy is 16% above that of the lowest face that was tried, (111), at chemical potentials midway between those of the film's equilibria with its two neighbouring solids. In rev-vdW-DF2's tests of this slab with Cl, CO and an adatom, a finer k-mesh than the energies' moved an energy of adsorption by up to 0.03 eV (1.8%), a wider cell (where the site was the same) by 0.02 eV (1.3%), and more held layers by 0.03 eV (1.8%), where the percentages are of those energies' mean size.", "method": "Plane-wave PAW DFT in our DFT code. rev-vdW-DF2 made the structures and vibrations, from starts that learned potentials proposed, and r²SCAN+rVV10, optB88-vdW and RPBE are single points on those structures. optB88-vdW is close kin to rev-vdW-DF2, so their agreement shows little, and RPBE has no dispersion, so it binds large fragments too weakly. A star marks what is adsorbed. Each fragment is alone in its cell on a clean face, where a film that grows is crowded and rough. Energies are electronic, with no zero-point energy unless they say so. The slab is Co30Si60, with its lowest 54 atoms held, in a cell of 1.21 nm² by 25 Å, with a dipole correction. Its k-mesh is 2×2 shifted for structures and 3×3 shifted for energies, which are extrapolated from a Gaussian smearing of 0.2 eV. Each energy had a search for lower electronic states. rev-vdW-DF2's also tested for a magnet, and the other methods have spin only where it found one. Wavenumbers are with the slab held still, so by the reduced mass the stretch of a bond to one of its atoms is too low, by up to about half where that atom is much the lighter. Reactants and products are each at their lowest found, and apart, from runs that aren't among those timed here. Atoms count as bonded within 1.22 times the sum of their covalent radii plus 0.1 Å, and hollows of different stacking aren't told apart.", "search": "The learned potential PET-MAD began 18 scans and 40 guesses with the bonds half made, and refined the lowest, which it also tried at 24 other places. Another learned potential climbed from 32 copies of the lowest tops. DFT tried 2 of the lowest paths, and a lower one may exist. Moves between sites and conformers are taken to be faster than the step. One calculator jumped between all these structures, which is the likely cause of any warning on its trajectory's energy.", "known_errors": ["Against 15 barriers of small molecules on Ru, Rh, Ir and NiAl, derived from measurements (three are those of functionals that match molecular beams, one of them RPBE), the mean absolute error was 0.41 eV (46% of the mean size) in rev-vdW-DF2, 0.50 (55%) in r²SCAN+rVV10, 0.35 (39%) in optB88-vdW and 0.16 (18%) in RPBE. On average rev-vdW-DF2 put the 7 from the gas 0.56 eV (77%) too low, the 5 splittings on the surface 0.29 eV (31%) too low and the 3 recombinations 0.28 eV (22%) too high. In rev-vdW-DF2, 29 differences between them of over 0.2 eV (0.87 on average) were 58% off, and 86% had the right sign. So rev-vdW-DF2 missed our pass mark (0.2 eV and 25%, with differences under 50% off and 85% right in sign). RPBE met it. Trends between faces are barely tested. No measured case had a halogen, a precursor or a large ligand, or was on Mo or a silicide.", "In all 26 whole reactions that were checked against tabulated enthalpies (of metal halides, carbonyls and RuO₄), all four methods put the way from the gaseous precursor to the film too far uphill, by a mean 1.6 to 1.9 eV a molecule (47% to 57% of the mean size). Their spread doesn't show this error, and how it's shared among the steps is unknown.", "A random 162 steps were searched again on PET-MAD alone, about three times as hard and from another seed. In rev-vdW-DF2 its top was over 0.1 eV lower (about 14% of a typical barrier) in 24, and that much higher in 11. Only 10 of the lower ones were converged saddles that lead to the products, and those were at most 0.5 eV lower.", "As a test of the program alone, VASP made r²SCAN+rVV10 single points on the same structures for 1099 steps of smaller fragments without spin. Its barriers differed from our DFT code's by a mean 0.004 eV (0.6% of their mean size), and by at most 0.03."], "outcome": "The top is a saddle that was converged on DFT's forces, with a negative curvature along its mode. DFT relaxations from its two sides gave the structures before and after it. Those could stop at 0.05 eV/Å, so either may be a shelf and no true minimum.", "top_above_the_reactants_eV": {"rev-vdW-DF2": 0.79, "r²SCAN+rVV10": 0.9, "optB88-vdW": 0.83, "RPBE": 0.84, "range": "0.11 eV, 13% of their mean size (0.11 eV without RPBE)"}, "reaction_energy_eV": {"rev-vdW-DF2": -0.19, "r²SCAN+rVV10": -0.12, "optB88-vdW": -0.24, "RPBE": -0.26, "range": "0.14 eV, 69% of their mean size (0.12 eV without RPBE)", "signs": "agree"}, "rates": {"about": "By transition-state theory, at kT/h over the highest in free energy of the top and the two sides, with no tunnelling, diffusion or count of equivalent paths. Where two fragments meet, a constant is per site, and is to be multiplied by both coverages. The adsorbate's atoms vibrate harmonically on a rigid slab, with imaginary modes and those under 50 cm⁻¹ raised to that, which understates the entropy of what is loosely bound.", "°C": [200, 300, 400], "forward": {"rev-vdW-DF2_zero_point_change_to_the_top_eV": -0.03, "rev-vdW-DF2_prefactor_over_the_top_at_300_°C_per_s": "2.4e+12", "log10_rate_constant_per_s": {"rev-vdW-DF2": [4.2, 5.7, 6.7], "r²SCAN+rVV10": [3.0, 4.7, 5.8], "optB88-vdW": [3.8, 5.4, 6.4], "RPBE": [3.7, 5.2, 6.3], "range": [1.2, 1.0, 0.9], "range_without_RPBE": [1.2, 1.0, 0.9]}}, "backward": {"rev-vdW-DF2_zero_point_change_to_the_top_eV": -0.03, "rev-vdW-DF2_prefactor_over_the_top_at_300_°C_per_s": "3.8e+12", "log10_rate_constant_per_s": {"rev-vdW-DF2": [2.3, 4.1, 5.4], "r²SCAN+rVV10": [1.9, 3.8, 5.1], "optB88-vdW": [1.5, 3.4, 4.8], "RPBE": [1.2, 3.2, 4.6], "range": [1.1, 0.9, 0.8], "range_without_RPBE": [0.8, 0.7, 0.6]}}}, "in_rev-vdW-DF2": {"apart": {"Co(PF3)*": "Co to 4 Co and 6 Si", "Co*": "Co to 4 Co and 6 Si", "PF3*": "P to 1 Co"}, "along_the_path": {"before": {"eV_against_the_top_on_the_structures_mesh": -0.81, "parting_Co1–P3_Å": 2.06, "bonded": "Co to 4 Co and 6 Si"}, "top": {"eV_against_the_top_on_the_structures_mesh": 0.0, "parting_Co1–P3_Å": 2.35, "bonded": "Co to 4 Co and 6 Si; P to 1 Co"}, "after": {"eV_against_the_top_on_the_structures_mesh": -0.88, "parting_Co1–P3_Å": 3.8, "bonded": "Co to 4 Co and 6 Si; P to 1 Co"}}, "at_the_top": {"bonds_to_the_slab_Å": {"Co1–Si(s)": [2.39, 2.39, 2.39, 2.44, 2.44, 2.45], "Co1–Co(s)": [2.51, 2.66, 2.67, 2.68], "P3–Co(s)": [2.29]}, "own_bonds_Å": {"Co1–P3": 2.35, "F2–P3": 1.59, "P3–F4": 1.61, "P3–F5": 1.59}, "bader_charge_e": -0.34, "bader_charges_e": {"Co1": -0.16, "F2": -0.8, "P3": 2.2, "F4": -0.79, "F5": -0.8}, "work_function_eV": {"clean": 5.09, "with_it": 5.38}, "d_band_centre_of_the_bonded_atoms_when_clean_eV": -1.32, "largest_move_of_a_slab_atom_Å": 0.17, "wavenumbers_cm-1": "112i 32 61 92 144 159 207 210 232 312 365 469 721 763 792", "structure_Å": "Co1 0.00 0.00 0.05; F2 -0.17 -1.36 2.82; P3 -1.19 -0.43 2.03; F4 -2.44 -0.86 2.96; F5 -0.96 0.94 2.82; Co(s) -0.58 1.76 -1.86; Co(s) 0.65 -1.74 -1.87; Si(s) 1.36 0.47 -1.93; Si(s) -1.26 -0.44 -1.93; Co(s) -2.37 -0.84 0.11; Co(s) 2.54 0.88 0.01; Si(s) -1.96 1.44 -0.10; Si(s) -0.63 -2.35 -0.10; Si(s) 0.71 2.29 0.05; Si(s) 1.98 -1.35 0.05"}}, "run_times": ["a search for a fragment's poses with the learned potential PET-MAD (95 atoms): 1,210 s on 16 vCPUs (AMD EPYC).", "a search for a step's saddles with the learned potential PET-MAD (95 atoms): 2,636 s on 16 vCPUs (AMD EPYC).", "rev-vdW-DF2 search for a saddle and its ends in our DFT code, with the learned potential PET-MAD choosing the steps (95 atoms): 711 s on 16 vCPUs (AMD EPYC).", "rev-vdW-DF2 relaxation of a slab in our DFT code (90 atoms): 25 s on 16 vCPUs (AMD EPYC).", "rev-vdW-DF2 single point on a slab in our DFT code, with a search for lower electronic states, 3 runs (90 to 95 atoms): 59 to 520 s each on 16 vCPUs (AMD EPYC, Intel Xeon).", "r²SCAN+rVV10 single point on a slab in our DFT code, with a search for lower electronic states, 2 runs (90 to 95 atoms): 132 to 182 s each on 16 vCPUs (AMD EPYC, Intel Xeon).", "optB88-vdW single point on a slab in our DFT code, with a search for lower electronic states, 2 runs (90 to 95 atoms): 104 to 154 s each on 16 vCPUs (Intel Xeon).", "RPBE single point on a slab in our DFT code, with a search for lower electronic states, 2 runs (90 to 95 atoms): 38 s each on 16 vCPUs (AMD EPYC).", "searches for saddles and their ends with a learned potential, and not DFT (95 atoms): 34 s on one shared H100.", "rev-vdW-DF2 force constants of an adsorbate by finite differences in our DFT code (95 atoms): 666 s on 16 vCPUs (Intel Xeon)."]}